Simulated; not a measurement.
{"formula": "Fe2OF3", "space_group": "Pmn2_1", "property": "refractive index and optical absorption", "method": {"name": "r²SCAN+U by independent particles, moved to HSE06's gap, without excitons, local fields, phonons or spin–orbit coupling", "program": "dft", "known_error": "We have no test on magnets, and in our tests on 54 other crystals with direct gaps over 1.2 eV, it missed the refractive index measured below the gap by 3% on average."}, "notes": ["In a magnet one shift for all transitions is crude, and those within an ion's own shell, which colour many such crystals, are missing. Its magnetic order, with its orbitals, has less symmetry than the given structure, and so adds to any difference between polarisations. Domains, or warmth, would average that part out.", "The onsets share the error of HSE06's gap. In our tests on 44 magnetic insulators of 3d metals, HSE06 missed the measured gap, mostly an edge of absorption, by 0.7 eV on average, and was usually too wide.", "The remaining notes are on the crystal's structure and ground state.", "In our tests on five chlorides and bromides, the gap in r²SCAN with a U was up to 1.5 eV too narrow. We have tested no fluoride, whose gap may be several eV too narrow.", "r²SCAN+U can choose the wrong magnetic order, or give one to a crystal that really has none."], "caution": "Some of these results are doubtful; see the notes after them.", "structure": {"cell": {"a": 3.117, "b": 9.453, "c": 4.742}, "sites": [["Fe", "2a", 0, 0.1307, 0], ["Fe", "2a", 0, 0.6403, 0.0568], ["O", "2a", 0, 0.2819, 0.7113], ["F", "2a", 0, 0.4742, 0.3235], ["F", "2a", 0, 0.7626, 0.7217], ["F", "2a", 0, 0.9841, 0.3059]], "relaxed_in": "r²SCAN+U (U = 2.5 eV on Fe)", "starting_structure": "a calculated one from the Alexandria database"}, "values": {"refractive_index_at_long_wavelengths": 1.82, "electronic_permittivity": 3.33, "refractive_index_at_589_nm": 1.86, "refractive_index_at_589_nm_by_polarisation": {"along a": 2.03, "along b": 1.76, "along c": 1.77}, "birefringence_at_long_wavelengths": 0.207, "birefringence_at_589_nm": 0.289, "abbe_number": null, "onset_of_direct_absorption_at_1_per_μm_eV": 1.7, "onset_above_band_gap_eV": 0.1, "onset_of_direct_absorption_at_10_per_μm_eV": 3.3, "direct_absorption_at_589_nm_per_μm": 0, "efficiency_of_an_ideal_solar_cell_0.5_μm_thick_by_direct_absorption_percent": 16.1}, "ground_state": {"method": "r²SCAN+U", "program": "dft", "energy_above_hull_meV_per_atom": 32, "magnetic_order": "antiferromagnetic"}, "notes_on_the_results": {"notes": ["Every transition is moved up by 0.57 eV, which makes the least direct gap 1.60 eV, as in HSE06. That is also its band gap.", "The transition across r²SCAN+U's least direct gap is forbidden or nearly so: its Kane energy 2|p|²/m is under 0.01 eV. No transition at that point up to 3.0 eV higher has a mean Kane energy of 1 eV.", "The polarisations' onsets lie close together: their spread, from where one reaches 1 per μm to where all do, is 0.02 eV.", "Up to 9 eV, the mean ε₂, smoothed by 0.1 eV, has 5 peaks, of which the lowest in energy and the most prominent are 0.48 at 1.8 eV, 3.0 at 4.3 eV, 2.3 at 5.1 eV and 2.5 at 6.9 eV.", "The mean index rises by 0.1974 from 656 to 486 nm, for an Abbe number of 4.4, which doesn't count, since the crystal absorbs at or near those wavelengths.", "Sunlight (AM1.5G) offers 25.6 mA/cm² above the band gap of 1.60 eV, of which a film 500 nm thick on a mirror, with no reflection at its front, absorbs 13.6. With only the radiative loss of a perfect absorber with that gap, a film's efficiency would be 16.1%.", "The order of its spins splits polarisations that the given structure makes alike, so the spread of the onsets is unsure, and the birefringence may owe something to that order.", "The remaining notes are on the crystal's structure and ground state.", "In its magnetic order, a distortion strains the crystal by up to 0.5% and shifts atoms by up to 0.04 Å, which is averaged out in the structure that is given."]}, "run_times": {"this_property": ["HSE06 single point with band energies (24 atoms, 32 k-points, bands at 2 k-points, spin-polarised): 1.8 min on 16 vCPUs (Intel Xeon).", "r²SCAN+U single point with independent-particle optics (24 atoms, 128 k-points, 32-point k-mesh for the optics, 223 bands, k·p interpolation between the k-points, spin-polarised): 2.4 min on 16 vCPUs (Intel Xeon).", "r²SCAN+U single point with independent-particle optics (24 atoms, 128 k-points, 1 k-point for the optics, 70 empty bands, spin-polarised): 3.8 min on 16 vCPUs (Intel Xeon).", "Together these used 2.1 vCPU-hours."]}}